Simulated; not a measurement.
{"formula": "SrNb2V2O11", "space_group": "R-3m", "property": "refractive index and optical absorption", "method": {"name": "r²SCAN by independent particles, moved to HSE06's gap, without excitons, local fields, phonons or spin–orbit coupling", "program": "dft", "known_error": "In our tests on 54 crystals with direct gaps over 1.2 eV, it missed the refractive index measured below the gap by 3% on average, while Abbe numbers were about a quarter too high, and absorption near the edge was often only half the measured."}, "notes": ["The onsets share the error of HSE06's gap. In our tests on 25 oxides of early transition metals to which it gave 2 to 4 eV, HSE06 missed the measured gap, mostly an edge of absorption, by 0.4 eV on average, and was usually too wide.", "The remaining notes are on the crystal's structure and ground state.", "In our tests on thirteen oxides of pentavalent V, the gap in r²SCAN was from 13% narrower than the measured one to 30% wider, and more often wider."], "values": {"refractive_index_at_long_wavelengths": 2.09, "electronic_permittivity": 4.38, "refractive_index_at_589_nm": 2.17, "birefringence_at_long_wavelengths": 0.01, "birefringence_at_589_nm": 0.001, "abbe_number": 18, "onset_of_direct_absorption_at_1_per_μm_eV": 3.92, "onset_above_band_gap_eV": 0.34, "onset_of_direct_absorption_at_10_per_μm_eV": 4.33, "direct_absorption_at_589_nm_per_μm": 0, "efficiency_of_an_ideal_solar_cell_0.5_μm_thick_by_direct_absorption_percent": 0.3}, "structure": {"cell": {"a": 5.548, "c": 26.999}, "sites": [["Sr", "3a", 0, 0, 0], ["Nb", "6c", 0, 0, 0.1289], ["V", "6c", 0, 0, 0.3929], ["O", "6c", 0, 0, 0.3325], ["O", "9d", 0.5, 0, 0.5], ["O", "18h", 0.1607, 0.8393, 0.0787]], "relaxed_in": "r²SCAN", "starting_structure": "a calculated one, made by putting other elements into a structure from the Materials Project or the Crystallography Open Database and relaxing it with the learned potential PET-OMat"}, "ground_state": {"method": "r²SCAN", "program": "dft", "energy_above_hull_meV_per_atom": 5, "magnetic_order": "none"}, "notes_on_the_results": {"notes": ["Every transition is moved up by 0.96 eV, which makes the least direct gap 3.59 eV, as in HSE06. That is also its band gap, to within 0.02 eV.", "The transition across r²SCAN's least direct gap, at Γ, is weak: its Kane energy 2|p|²/m is 0.07 eV, as a mean over polarisations (0.11 across c and 0.00 along c). That is summed over the 2 transitions within about 0.03 eV of the lowest. The first transition at that point whose mean Kane energy is 1 eV or more lies 0.70 eV higher.", "Direct absorption that is under 1 per μm, but can still matter in a thick piece, begins at the least direct gap of 3.59 eV.", "Some polarisation reaches 1 per μm at 3.81 eV, and at 3.97 eV all of them do, a spread of 0.16 eV. By axis, it is first reached at 3.97 eV across c and 3.81 eV along c.", "Up to 11 eV, the mean ε₂, smoothed by 0.1 eV, has peaks of 8.5 at 5.6 eV and 4.6 at 9.1 eV."]}, "run_times": {"this_property": ["HSE06 single point (16 atoms, 32 k-points): 11 s on 16 vCPUs (AMD EPYC).", "r²SCAN single point with independent-particle optics (16 atoms, 108 k-points, 140 bands, k·p interpolation between the k-points): 53 s on 4 vCPUs (Intel Xeon).", "r²SCAN single point with independent-particle optics (16 atoms, 108 k-points, 1 k-point for the optics, 52 empty bands): 21 s on 4 vCPUs (Intel Xeon).", "Together these used 7.9 vCPU-minutes."]}}